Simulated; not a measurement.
{"formula": "Mg2RhPt9", "space_group": "P4/mmm", "property": "plasma frequency and Fermi velocity", "method": {"name": "r²SCAN", "program": "The DFT code and BoltzTraP2 26.3.1", "known_error": "In our tests on 28 metals, its plasma frequencies missed the measured ones by 13% in the median and were mostly too high, most of all in the magnets Fe and FeSn, at 1.7 and 2.6 times the measured."}, "notes": ["BoltzTraP2 interpolated the bands from 7056 irreducible k-points. The sums over the Fermi surface are at 300 K, without spin–orbit coupling. The plasma frequency is Drude's, unscreened. All electrons are taken to have one mean free path λ, which isn't calculated. Correlations that make electrons heavier are left out.", "These are the figures of the magnetic order that is given, and can change much with that order.", "The remaining notes are on the crystal's structure and ground state.", "The magnetic orders were compared without spin–orbit coupling, which is strong on Rh, and can change which is lowest.", "r²SCAN can give a metal moments that are too large, or that the real one lacks, and can choose the wrong order."], "caution": "The crystal's structure or ground state is in some doubt; see the notes after the results.", "values": {"plasma_frequency_eV": 3.7, "rms_fermi_velocity_1e5_m_per_s": 2.99, "resistivity_times_mean_free_path_1e-16_ohm_m2": 11.9, "lowest_plasma_frequency_eV": 2.52, "highest_plasma_frequency_eV": 4.17, "resistivity_times_mean_free_path_along_best_axis_1e-16_ohm_m2": 9.64, "resistivity_times_mean_free_path_along_worst_axis_1e-16_ohm_m2": 22.7}, "structure": {"cell": {"a": 3.919, "c": 11.797}, "sites": [["Mg", "2g", 0, 0, 0.3348], ["Rh", "1a", 0, 0, 0], ["Pt", "1c", 0.5, 0.5, 0], ["Pt", "2e", 0, 0.5, 0.5], ["Pt", "2h", 0.5, 0.5, 0.3336], ["Pt", "4i", 0, 0.5, 0.1658]], "relaxed_in": "r²SCAN", "starting_structure": "a calculated one from the Alexandria database"}, "ground_state": {"method": "r²SCAN", "program": "dft", "energy_above_hull_meV_per_atom": 4, "magnetic_order": "antiferromagnetic", "kind_of_order_is_decided_in_this_method": false}, "notes_on_the_results": {"notes": ["The plasma frequency is 4.17 eV in the ab plane and 2.52 along c, with a root mean square of 3.70. On their own k-mesh, these sums have 0.89 states per eV and atom at the Fermi level.", "The resistivity times λ is 9.64 × 10⁻¹⁶ Ω m² in the ab plane and 22.7 along c, with a harmonic mean of 11.9.", "The remaining notes are on the crystal's structure and ground state.", "The magnetic order is undecided, since the lowest states are too close to rank with confidence."]}, "run_times": {"this_property": ["r²SCAN single point with band energies, 65 runs (24 atoms, 324 k-points, spin-polarised): from 55 s (bands at 36 k-points) to 2.6 min (bands at 224 k-points) on 16 vCPUs (AMD EPYC), summing to 2.1 h.", "BoltzTraP2, band interpolation and Boltzmann transport, 6 runs (24 atoms, 44 bands): from 6 s (77 irreducible k-points) to 70 s (2,686 irreducible k-points) on 4 vCPUs (Intel Xeon), summing to 2.0 min.", "BoltzTraP2, band interpolation and Boltzmann transport (24 atoms, 44 bands, 7,056 irreducible k-points): 5.2 min on 32 vCPUs (AMD EPYC).", "Together these used 37 vCPU-hours."]}}